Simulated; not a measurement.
{"formula": "Ni5Ge2", "space_group": "Cccm", "property": "Bader charges", "method": {"name": "r²SCAN, with Bader's analysis of the density", "program": "our DFT code", "known_error": "In our tests on over 100 crystals, our DFT code's and VASP's mean charges of an element differed by 0.01 e in the median, and by about 0.3 e at most, in perchlorates, where our DFT code's match a calculation with all the electrons."}, "notes": ["Sites are numbered by element in the order of the structure's list, and are given only where an element's atoms differ by 0.05 e or more.", "A Bader charge is not an oxidation state: in a salt it's usually smaller, and in an alloy it also counts how the atoms share the space.", "Our own script averages the atoms' charges, and gives any maximum of the density on a bond between two like atoms of a non-metal or metalloid to those atoms.", "Electrons between the atoms, as in an electride, count as an atom's unless the density has a maximum there.", "The remaining notes are on the crystal's structure and ground state.", "Another structure of this formula, one from the Materials Project in space group P6_3cm, lies 30 meV per atom below the crystal."], "structure": {"cell": {"a": 5.733, "b": 11.18, "c": 5.049}, "sites": [["Ni", "4a", 0, 0, 0.25], ["Ni", "8h", 0, 0.229, 0.25], ["Ni", "8l", 0.1896, 0.3919, 0], ["Ge", "8l", 0.2198, 0.6113, 0]], "relaxed_in": "r²SCAN", "starting_structure": "a calculated one from the Alexandria database"}, "values": {"mean_charges_e": {"Ni": -0.06, "Ge": 0.14}, "charges_of_unlike_sites_e": {"Ni1": -0.1, "Ni2": -0.07, "Ni3": -0.03}, "mean_basin_volumes_Å3": {"Ni": 10.9, "Ge": 13.1}}, "ground_state": {"method": "r²SCAN", "program": "our DFT code", "energy_above_hull_meV_per_atom": 45, "magnetic_order": "none"}, "run_times": {"this_property": ["Our DFT code, r²SCAN single point with Bader charges (14 atoms, 504 k-points): 24 s on 16 vCPUs (AMD EPYC)."]}}